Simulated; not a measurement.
{"material": "Fm-3m YSe(100) on I4/mmm In(101)", "family": "joints between two conductors", "design": {"substrate": "In", "film": "YSe", "fit": 1}, "method": "One abrupt interface between two stoichiometric slabs in vacuum, at 0 K, with the film strained to the substrate. Indices are on the axes of each space group's standard setting. Each crystal was relaxed beforehand in r²SCAN+rVV10 in VASP. The learned potential PET-MAD ranked its faces and endings, and with D3 chose the arrangement, and but for magnetic metals and some other magnets set the film's thinning and inner displacements and each slab's far face, which DFT holds as they are. r²SCAN+rVV10 in our DFT code (PAW, 480 eV, dipole correction) relaxed up to 6 Å on each side of the interface, and the same atoms of each slab alone, for up to three pairs of endings. The values are those of the pair with the highest work of separation less the cost of its two cuts, which is the potential's less what the bare slabs gain in DFT.", "check_against_measurements": {"summary": "The works were compared with published values for 30 pairs. The 6 pairs of solid elements, whose values rest on estimated surface energies, were 0.27 J/m² off (root mean square), but the 24 of a metal on a carbide, nitride or boride, mostly measured as liquid drops and then raised by 28% (the median by which the solid metals' calculated surface energies exceed their liquids' measured surface tensions), were 1.3 J/m² too high on average, and their differences hardly beat predicting none (1.15 against 1.26 J/m²). The work functions of 41 faces, nearly all of elements, were 0.31 eV off, and 0.11 eV too low on average. Works between other compounds, and the distance, are unchecked. About a fifth of the library was added after this comparison: most of its magnets, ordered alloys and semimetals, every crystal of over 24 atoms, and those with Pr, Nd or a noble gas.", "properties": {"work of separation": {"bar": "missed, with an error in a change of 1.18 J/m², against a bar of 0.45 and 1.44 for predicting no change", "least_change_taken_as_resolved": "1.45 J/m²"}, "contact potential": {"bar": "missed, with an error in a change of 0.41 eV, against a bar of 0.30 and 0.82 for predicting no change", "least_change_taken_as_resolved": "0.45 eV"}}}, "warnings": ["Nothing tests how far the two crystals would react in time, or whether this interface could be grown. Other faces, endings or oxygen contents can give very different values."], "caution": "Some of these results are doubtful; see the notes after them.", "substrate": {"formula": "In", "space_group": "I4/mmm", "face": "(101)", "cells_in_the_ending": 1, "outer_planes_before_relaxing": "In, In at 2.7 Å", "bare_work_function_eV": 4.0}, "film": {"formula": "YSe", "space_group": "Fm-3m", "face": "(100)", "cells_in_the_ending": 1, "outer_planes_before_relaxing": "YSe, YSe at 2.9 Å", "on_the_relaxed_bare_face": "each element's outermost atom lies at a depth of 0.0 Å for Se and 0.6 Å for Y", "note": "The lattice lengths are the unstrained crystal's, and the bare levels the strained film's.", "bare_work_function_eV": 2.9}, "fit": "3 cells of YSe(100) on 5 of In(101), with [001] along [1-3-1], in 47.7 Å² and 55 atoms; the film is strained by −0.1% and −3.6% in the plane and +0.5% along its normal", "values": {"work_of_separation_J_per_m2": 1.02, "shortest_distance_across_A": 3.16, "contact_potential_eV": -1.1}, "standard_errors": {}, "definitions": {"work_of_separation_J_per_m2": "The energy to part the interface into two relaxed slabs, with the film still strained.", "shortest_distance_across_A": "The shortest distance between an atom of the substrate and one of the film.", "contact_potential_eV": "The film's work function less the substrate's, on the bare faces that join."}, "search": ["the learned potential PET-MAD, with D3's dispersion, relaxed 32 placings, and has a work of separation of 1.05 J/m² for this one", "YSe ends, before relaxing and in one cell of its face, in YSe, YSe at 2.9 Å"], "other_endings": [], "bonding": "shortest distance across 3.16 Å (Y–In, the film's atom first); contacts within 1.17 times their covalent radii and 0.7 Å of both atoms' shortest: Y–In 18.9 per nm² at 3.16–3.63 Å", "structure": {"cell_A": [[4.96, 2.882, 0.0], [-6.614, 5.764, 0.0], [0.0, 0.0, 40.32]], "symbols": "In In In In In In In In In In In In In In In In In In In In In In In In In Y Se Y Se Y Se Y Se Y Se Y Se Y Se Y Se Y Se Y Se Y Se Y Se Y Se Y Se Y Se", "substrate_atoms": 25, "positions_from_the_learned_potential_A": [[-1.65, 6.81, 7.39], [0.0, 5.83, 10.1], [-4.96, 4.85, 12.73], [-1.7, 6.71, 15.31], [-3.53, 5.87, 17.87], [-0.0, 3.93, 7.39], [1.65, 2.95, 10.1], [1.65, 4.85, 12.73], [-0.08, 3.86, 15.4], [-1.53, 2.95, 18.0], [-3.31, 3.93, 7.39], [-1.65, 2.95, 10.1], [-1.65, 4.85, 12.73], [-3.36, 3.87, 15.37], [0.16, 5.78, 17.96], [1.65, 1.05, 7.39], [-3.31, 5.83, 10.1], [3.31, 1.97, 12.73], [1.56, 1.02, 15.32], [-1.69, 8.42, 17.87], [3.31, 3.93, 7.39], [0.0, 0.06, 10.1], [-0.0, 1.97, 12.73], [3.25, 3.88, 15.36], [1.73, 3.06, 17.95], [-1.8, 6.03, 32.49], [-4.28, 4.59, 32.93], [-4.28, 4.59, 29.93], [-1.8, 6.03, 29.75], [-1.8, 6.03, 26.96], [-4.28, 4.59, 26.96], [-4.28, 4.59, 24.15], [-1.8, 6.03, 23.98], [-1.77, 6.06, 20.49], [-4.27, 4.62, 21.3], [2.06, 5.07, 32.49], [-0.42, 3.63, 32.93], [-0.42, 3.63, 29.93], [2.06, 5.07, 29.75], [2.06, 5.07, 26.96], [-0.42, 3.63, 26.96], [-0.42, 3.63, 24.15], [2.05, 5.07, 23.97], [1.98, 5.03, 20.69], [-0.46, 3.61, 21.31], [0.96, 1.23, 32.49], [3.44, 2.67, 32.93], [3.44, 2.67, 29.93], [0.96, 1.23, 29.75], [0.96, 1.23, 26.96], [3.44, 2.67, 26.96], [3.44, 2.67, 24.14], [0.96, 1.23, 23.98], [0.99, 1.25, 20.47], [3.46, 2.67, 21.3]], "relaxed_positions_A": [[-1.65, 6.81, 7.39], [0.0, 5.83, 10.1], [-4.96, 4.85, 12.73], [-1.67, 6.7, 15.37], [-3.47, 5.73, 17.98], [0.0, 3.93, 7.39], [1.65, 2.95, 10.1], [1.65, 4.85, 12.73], [-0.03, 3.85, 15.42], [-1.51, 2.82, 18.04], [-3.31, 3.93, 7.39], [-1.65, 2.95, 10.1], [-1.65, 4.85, 12.73], [-3.34, 3.88, 15.41], [0.1, 5.68, 18.01], [1.65, 1.05, 7.39], [-3.31, 5.83, 10.1], [3.31, 1.97, 12.73], [1.61, 1.0, 15.38], [-1.68, 8.37, 17.98], [3.31, 3.93, 7.39], [0.0, 0.06, 10.1], [0.0, 1.97, 12.73], [3.3, 3.86, 15.41], [1.71, 2.95, 18.0], [-1.8, 6.03, 32.54], [-4.28, 4.59, 32.99], [-4.28, 4.59, 29.99], [-1.8, 6.03, 29.81], [-1.8, 6.03, 27.02], [-4.28, 4.59, 27.02], [-4.28, 4.6, 24.16], [-1.8, 6.04, 24.03], [-1.75, 6.06, 20.63], [-4.26, 4.62, 21.32], [2.05, 5.07, 32.54], [-0.43, 3.63, 32.99], [-0.43, 3.63, 29.99], [2.05, 5.07, 29.81], [2.06, 5.07, 27.02], [-0.42, 3.63, 27.02], [-0.43, 3.63, 24.16], [2.05, 5.07, 24.02], [1.99, 5.03, 20.76], [-0.46, 3.61, 21.32], [0.95, 1.23, 32.54], [3.43, 2.67, 32.99], [3.43, 2.67, 29.99], [0.95, 1.23, 29.81], [0.95, 1.23, 27.02], [3.43, 2.67, 27.02], [3.44, 2.67, 24.16], [0.95, 1.23, 24.03], [0.97, 1.24, 20.58], [3.45, 2.67, 21.32]], "largest_force_eV_per_A": 0.027}, "notes_on_the_results": {"warnings": ["The calculated cell of In differs in shape from its measured one by over 5%, so the fit and the strains may not be the real crystal's."]}, "run_times": ["structure search with the learned potential PET-MAD and D3 (55 atoms): 53 s on 16 vCPUs (AMD EPYC).", "r²SCAN+rVV10 relaxation of a slab in our DFT code, 3 runs (25 to 55 atoms): 44 to 161 s each on 16 vCPUs (AMD EPYC).", "r²SCAN+rVV10 single point of a slab in our DFT code, 3 runs (25 to 55 atoms): 22 to 116 s each on 16 vCPUs (AMD EPYC)."]}